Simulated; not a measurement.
{"formula": "K3Tm3ZrS8", "space_group": "R-3m", "property": "relaxed structure and formation energy", "method": {"name": "r²SCAN+rVV10", "program": "our DFT code"}, "notes": ["A learned potential took the relaxation's first steps, and DFT finished it. No distortion of lower symmetry was looked for, except any that an order of spins or orbitals brings, so the crystal may be unstable against one.", "The hull is built from a list of measured and predicted phases of these elements, in the same method. Most of those were relaxed by a learned potential and then loosely by DFT, which in a few left the potential's cell as it was.", "A label such as S1 counts that element's sites, in the structure's order.", "Our list of phases has no other structure of this formula, so none was compared.", "Tm is calculated as trivalent, with its 4f electrons held in the core, so their moment and levels are left out. Its PAW file is pslibrary's, regenerated with an added f projector that was set by agreement with VASP.", "Holding 4f in the core leaves false steps in formation energy from one lanthanide to the next. The energy above the hull mostly cancels these steps. A frozen 4f shell overstates the lanthanides' contraction. In our r²SCAN tests against measured cells, insulators' volumes were typically 2% too large with Pr or Nd and 1 to 2% too small with Dy to Tm, against 0.5% too large with Y, La or Lu. Tm's empty 4f level may really lie below the conduction band, and narrow the gap.", "The gap in r²SCAN+rVV10 is usually too narrow, unless a real 4f level lies inside it."], "structure": {"cell": {"a": 7.77, "c": 22.118}, "sites": [["K", "9d", 0.5, 0, 0.5], ["Tm", "9e", 0.5, 0, 0], ["Zr", "3a", 0, 0, 0], ["S", "6c", 0, 0, 0.2665], ["S", "18h", 0.1608, 0.8392, 0.065]], "relaxed_in": "r²SCAN+rVV10", "before_relaxation": {"source": "a calculated one from the Alexandria database", "space_group": "R-3m", "cell": {"a": 7.841, "c": 22.475}, "sites": [["K", "9d", 0.5, 0, 0.5], ["Tm", "9e", 0.5, 0, 0], ["Zr", "3a", 0, 0, 0], ["S", "6c", 0, 0, 0.2672], ["S", "18h", 0.1606, 0.8394, 0.0642]]}}, "values": {"formation_energy_eV_per_atom": -2.133, "energy_above_hull_meV_per_atom": 0, "band_gap_eV": 2.15, "gap_is_direct": true, "least_direct_gap_eV": 2.15, "density_g_per_cm3": 4.19, "volume_Å3_per_atom": 25.7, "magnetic_order_without_4f_moments": "none", "dimensions_of_bonding": 3, "is_polar": false, "nearest_neighbours_Å": {"Zr–S": 2.6, "Tm–S": 2.69, "K–S": 3.15}, "neighbours": {"K": "6 S at 3.15 Å", "Tm": "6 S (2 at 2.69 and 4 at 2.70 Å) [TmS₆ octahedron, angles 84 to 96°]", "Zr": "6 S at 2.60 Å [ZrS₆ octahedron]", "S1": "3 Tm at 2.69 Å and 3 K at 3.15 Å", "S2": "1 Zr at 2.60 Å, 2 Tm at 2.70 Å and 2 K at 3.15 Å"}, "shortest_distances_of_other_pairs_Å": {"K–K": 3.89, "Tm–Tm": 3.89, "Tm–Zr": 3.89}, "lowest_mixture_of_other_formulas": [{"formula": "K2Tm2ZrS6", "space_group": "C2/m", "share_of_atoms": 0.733, "formation_energy_eV_per_atom": -2.106, "structure_is_from": "Alexandria"}, {"formula": "KTmS2", "space_group": "R-3m", "share_of_atoms": 0.267, "formation_energy_eV_per_atom": -2.209}], "energy_above_that_mixture_meV_per_atom": 0}, "notes_on_the_results": {"notes": ["Through its 6 S, Tm shares edges with 4 Tm and 2 Zr. Through its 6 S, Zr shares edges with 6 Tm. That count leaves out K.", "The formation energy is relative to bcc K, hcp Tm (taken without spin, though weak 5d moments would lower that metal by about 25 meV per atom in r²SCAN with 4f frozen), ω-Zr (lower in r²SCAN+rVV10 than its usual form) and orthorhombic S₈.", "The relaxed crystal is itself among the listed phases, one from Alexandria.", "No moments survive from a start with parallel spins.", "The band gap is direct, at Γ."], "on_the_method": {"known_error": "On compounds with a large volume per atom in our tests, it missed measured formation enthalpies by 0.06 eV per atom and volumes by 1.7% on average. Its competing phases and elements may have used any of our builds. Put on one zero, their energies agreed within 0.13 meV per atom in nine of ten, but about one magnetic run in fifty ended in another state."}}, "run_times": {"relaxation_and_ground_state": ["The learned potential PET-OMat, first guess at the structure, which DFT may not use (15 atoms): 6 s on 4 vCPUs (AMD EPYC).", "Our DFT code, r²SCAN+rVV10 single point, 2 runs (15 atoms): 6 s (25 k-points, spin-polarised) and 8 s (100 k-points) on 4 vCPUs (AMD EPYC).", "Our DFT code, r²SCAN+rVV10 relaxation (15 atoms, 25 k-points, 5 steps): 10 s on 4 vCPUs (AMD EPYC).", "Our DFT code, r²SCAN+rVV10 single point with band energies (15 atoms, 25 k-points, bands at 38 k-points): 8 s on 16 vCPUs (AMD EPYC).", "Our DFT code, r²SCAN+rVV10 single point with band energies (15 atoms, 25 k-points, bands at 3 k-points): 5 s on 4 vCPUs (AMD EPYC).", "Together these used 4.5 vCPU-minutes."]}}